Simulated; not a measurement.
{"material": "amorphous SiO₂/largely crystalline HfO₂ with an oxide layer of 50% Ba and 50% La", "family": "dipole layers between amorphous silica and largely crystalline hafnia", "design": {"dopant": "Ba", "codopant": "La", "share": 50}, "added_cations_1e14_per_cm2": {"Ba": 3.63, "La": 3.63}, "method": "Learned potentials made this structure. NEP89 quenched the two films, and PET-MAD relaxed them, and then, with every mass set to 25 u, melted the middle of the stack at 5000 K, held it at 3200 K for 4.5 ps, cooled it to 1400 K in 9 ps and then to 100 K, and relaxed it. r²SCAN at 500 eV (PAW, Γ point, dipole correction) then relaxed it for up to 12 steps, towards 0.12 eV/Å. Atoms tagged 0 stayed where the potentials put them, and those tagged 2 moved as one body. The undoped stacks' and crystalline oxides' values were calculated beforehand in the DFT code, with the same PAW files. A threshold shift is the vacuum step of a blank, which is the same stack with a layer of HfO₂, less this stack's.", "check_against_measurements": "This method missed its check: for six elements, differences between mean shifts were 0.32 V off, where 0.25 was allowed and predicting no change gives 0.44. That supports a large change's direction, and not its size. The other quantities are unchecked. No measured shift was compared for Ba.", "limits": "There is no silicon channel, gate metal or fixed charge, and the layer was put at the interface by hand. The potentials have no explicit long-range electrostatics. PET-MAD's energies favour large dipoles more than r²SCAN's do, so it probably exaggerates differences between layers. The slab's free faces can set its gap. The melt's height is fixed by an assumed volume for each oxide, which the added thickness mostly repeats.", "note": "This is one small glass. Its step scatters from glass to glass by 0.6 to 1.2 V, depending on the layer, so only the mean of many is a prediction. A state's shares are as the DFT code divides it among the atoms, and another division would give other shares.", "zero_of_the_shifts": "The blank only adds HfO₂ to HfO₂, which should shift nothing, yet its vacuum step lies 0.26 ± 0.05 V from that of the stack with no layer, for an unknown cause. So the zero of these shifts is unsure by about that much, and those from the blank were mostly more negative than the measured ones.", "threshold_shift_of_all_cells_V": {"mean": -1.017, "standard_error": 0.071, "cells": 128, "mean_from_the_stack_with_no_layer": -0.752}, "r2SCAN": {"vacuum_step_hafnia_less_silica_eV": -0.289, "slab_gap_eV": 3.854, "highest_filled_state_shares": {"Si": 0.0, "O": 0.95, "Hf": 0.05, "La": 0.0, "Ba": 0.0}, "lowest_empty_state_shares": {"Si": 0.03, "O": 0.52, "Hf": 0.02, "La": 0.35, "Ba": 0.09}, "threshold_shift_V": -0.672, "largest_force_left_eV_per_angstrom": 0.11, "dopants": {"Ba": {"effective_coordination_number": 5.78, "oxygen_bond_angstrom": 2.674, "share_of_its_oxygens_on_Si": 0.56, "share_of_its_oxygens_on_Hf": 0.44}, "La": {"effective_coordination_number": 4.46, "oxygen_bond_angstrom": 2.377, "share_of_its_oxygens_on_Si": 0.31, "share_of_its_oxygens_on_Hf": 0.69}}, "Si_O_Si_bridges": 44, "oxygens_on_one_Si": 8, "O_O_bonds": 0}, "structure_from_the_learned_potentials": {"cell_angstrom": [10.5, 10.5, 30.0], "elements": "Si O Si O O Si Si O Si O O O O Si O Si O O O O Si O Si O O Si Si Si O O O O Si O O Si O O O Si O O O Si O Si O O O O O O O Si Si O O O O O O O Si Si Si O Si O O Si O O Hf Hf Hf Hf Hf O O O Hf Hf O Hf Hf O O O O O O Hf O O O O O O Hf Hf O Hf O O O O O O Hf O O O Hf O Hf O Hf Hf O O O O O Hf O Hf O O O O O Hf Hf O Hf Hf O O O O O O O O La O O La O Ba La O O O Ba Ba La O O O Ba O", "tags": "111100101001000000000101111000010101001010100010101100110001111111110011222122222111221121121212111112121112121222121121221212121221122121112122111111111111111111", "positions_angstrom": [[6.981, 4.738, 9.299], [4.02, 3.406, 14.672], [0.785, 1.487, 13.131], [0.464, 2.93, 13.782], [0.617, 8.298, 5.957], [5.634, 7.336, 8.638], [4.571, 4.798, 14.077], [6.863, 6.361, 9.088], [9.406, 8.613, 11.631], [8.092, 10.269, 8.034], [0.619, 5.64, 6.093], [4.839, 8.026, 9.881], [3.835, 1.949, 5.467], [0.667, 4.243, 6.923], [4.625, 6.351, 7.812], [8.202, 0.136, 6.439], [4.425, 3.103, 7.709], [7.179, 9.641, 5.627], [0.771, 4.534, 8.522], [8.822, 2.155, 8.668], [4.677, 1.736, 8.547], [5.775, 4.018, 9.976], [8.435, 2.931, 7.301], [2.158, 8.57, 9.982], [8.34, 7.414, 11.315], [2.809, 5.998, 11.987], [2.874, 0.878, 10.959], [1.352, 7.004, 6.553], [7.817, 1.752, 6.316], [5.42, 7.312, 5.466], [9.778, 3.491, 6.601], [10.075, 9.268, 10.317], [3.579, 0.453, 6.11], [6.173, 4.614, 13.852], [2.006, 3.444, 6.49], [3.586, 8.535, 10.761], [9.753, 10.49, 5.959], [1.272, 7.04, 8.187], [3.412, 7.507, 11.995], [5.799, 8.831, 6.032], [3.79, 10.057, 11.309], [2.869, 7.014, 6.005], [0.552, 0.476, 14.404], [7.788, 0.97, 9.082], [6.238, 1.427, 8.871], [0.658, 9.84, 6.455], [8.213, 4.739, 10.456], [2.009, 0.063, 5.9], [10.328, 6.277, 10.232], [0.725, 9.852, 8.064], [7.883, 0.766, 10.679], [7.906, 1.7, 13.189], [3.978, 0.544, 7.688], [3.627, 3.347, 6.313], [0.159, 6.622, 13.362], [1.577, 0.559, 10.081], [5.976, 8.555, 7.625], [4.214, 4.76, 5.714], [7.401, 4.099, 7.824], [0.118, 8.009, 12.518], [8.607, 9.681, 12.561], [3.888, 1.797, 10.046], [9.034, 5.933, 11.12], [1.11, 5.89, 9.347], [8.648, 0.771, 12.124], [3.917, 4.966, 12.528], [0.989, 9.638, 9.608], [9.508, 5.616, 12.686], [4.566, 9.791, 5.549], [4.319, 6.324, 6.209], [10.205, 1.165, 11.942], [2.288, 5.667, 10.468], [6.936, 4.424, 23.002], [9.524, 2.671, 24.101], [4.273, 9.673, 24.094], [2.58, 4.412, 19.129], [9.526, 9.67, 24.098], [8.377, 0.924, 24.526], [5.527, 6.172, 22.518], [2.806, 6.173, 22.714], [1.69, 4.424, 23.005], [5.622, 6.302, 20.361], [4.052, 3.064, 19.342], [0.078, 2.634, 20.301], [9.523, 6.17, 24.1], [5.567, 4.426, 24.477], [9.623, 4.499, 20.035], [1.457, 7.911, 20.85], [0.317, 7.926, 24.467], [6.828, 0.847, 20.873], [6.67, 9.735, 18.696], [1.69, 7.924, 22.997], [1.457, 0.941, 20.865], [8.376, 4.424, 24.529], [9.382, 9.666, 18.475], [0.316, 4.419, 24.475], [3.211, 7.932, 17.216], [4.296, 0.904, 20.633], [2.85, 7.862, 19.293], [2.87, 0.911, 19.22], [4.249, 6.07, 15.028], [6.939, 7.919, 22.999], [1.494, 4.398, 20.872], [2.803, 2.676, 22.717], [9.374, 2.57, 18.498], [2.878, 4.474, 17.164], [6.544, 6.564, 18.601], [0.278, 2.666, 22.519], [5.661, 2.515, 20.4], [8.057, 6.17, 22.707], [6.839, 7.99, 20.794], [5.524, 2.682, 22.518], [6.94, 0.924, 22.999], [2.803, 9.674, 22.706], [0.101, 9.704, 20.314], [5.566, 0.925, 24.466], [8.157, 0.948, 18.675], [5.498, 9.674, 20.453], [8.377, 7.916, 24.526], [1.45, 6.256, 18.809], [8.052, 2.675, 22.712], [3.126, 7.927, 24.524], [0.11, 4.266, 16.513], [4.274, 2.675, 24.104], [9.423, 7.99, 20.412], [1.687, 0.923, 23.0], [8.482, 0.891, 16.542], [3.126, 0.922, 24.525], [2.303, 1.476, 12.374], [0.275, 9.675, 22.513], [5.567, 7.924, 24.47], [7.984, 7.97, 18.77], [9.257, 4.529, 17.861], [3.126, 4.427, 24.534], [4.275, 6.174, 24.103], [0.035, 6.298, 20.304], [5.526, 9.669, 22.511], [4.311, 7.935, 20.716], [9.44, 0.91, 20.367], [6.391, 4.418, 20.806], [0.282, 6.169, 22.52], [1.528, 2.543, 18.848], [0.317, 0.919, 24.473], [8.049, 9.671, 22.717], [2.083, 6.218, 16.108], [7.883, 8.319, 16.641], [4.062, 9.584, 18.993], [8.998, 2.734, 15.059], [3.924, 5.891, 19.393], [2.036, 2.398, 15.924], [9.688, 9.515, 16.148], [6.59, 2.21, 18.632], [10.364, 6.943, 14.9], [7.876, 4.337, 16.447], [5.375, 3.795, 17.01], [5.705, 2.751, 12.004], [4.874, 9.55, 16.979], [1.635, 5.972, 13.152], [1.587, 9.707, 18.936], [3.668, 0.915, 17.277], [7.546, 6.439, 14.886], [9.37, 6.494, 18.37]]}, "structure_after_r2SCAN": {"cell_angstrom": [10.5, 10.5, 30.0], "elements": "Si O Si O O Si Si O Si O O O O Si O Si O O O O Si O Si O O Si Si Si O O O O Si O O Si O O O Si O O O Si O Si O O O O O O O Si Si O O O O O O O Si Si Si O Si O O Si O O Hf Hf Hf Hf Hf O O O Hf Hf O Hf Hf O O O O O O Hf O O O O O O Hf Hf O Hf O O O O O O Hf O O O Hf O Hf O Hf Hf O O O O O Hf O Hf O O O O O Hf Hf O Hf Hf O O O O O O O O La O O La O Ba La O O O Ba Ba La O O O Ba O", "tags": "111100101001000000000101111000010101001010100010101100110001111111110011222122222111221121121212111112121112121222121121221212121221122121112122111111111111111111", "positions_angstrom": [[7.017, 4.743, 9.323], [4.271, 3.422, 14.308], [0.957, 1.575, 12.998], [0.663, 3.006, 13.657], [0.617, 8.298, 5.957], [5.634, 7.336, 8.638], [4.87, 4.828, 13.792], [6.863, 6.361, 9.088], [9.524, 8.6, 11.627], [8.092, 10.269, 8.034], [0.619, 5.64, 6.093], [4.888, 8.055, 9.879], [3.835, 1.949, 5.467], [0.667, 4.243, 6.923], [4.625, 6.351, 7.812], [8.202, 0.136, 6.439], [4.425, 3.103, 7.709], [7.179, 9.641, 5.627], [0.771, 4.534, 8.522], [8.822, 2.155, 8.668], [4.677, 1.736, 8.547], [5.827, 3.978, 9.969], [8.435, 2.931, 7.301], [2.225, 8.594, 9.932], [8.432, 7.419, 11.354], [2.946, 6.005, 11.889], [2.932, 0.907, 10.891], [1.352, 7.004, 6.553], [7.817, 1.752, 6.316], [5.42, 7.312, 5.466], [9.778, 3.491, 6.601], [10.132, 9.273, 10.298], [3.579, 0.453, 6.11], [6.482, 4.578, 13.637], [2.006, 3.444, 6.49], [3.63, 8.568, 10.741], [9.753, 10.49, 5.959], [1.272, 7.04, 8.187], [3.46, 7.549, 11.97], [5.799, 8.831, 6.032], [3.843, 10.093, 11.275], [2.869, 7.014, 6.005], [0.935, 0.475, 14.179], [7.788, 0.97, 9.082], [6.238, 1.427, 8.871], [0.658, 9.84, 6.455], [8.25, 4.77, 10.487], [2.009, 0.063, 5.9], [10.395, 6.237, 10.278], [0.725, 9.852, 8.064], [7.935, 0.723, 10.67], [7.973, 1.672, 13.157], [3.978, 0.544, 7.688], [3.627, 3.347, 6.313], [0.35, 6.64, 13.349], [1.625, 0.568, 10.047], [5.976, 8.555, 7.625], [4.214, 4.76, 5.714], [7.401, 4.099, 7.824], [0.28, 7.989, 12.432], [8.797, 9.706, 12.577], [3.92, 1.832, 10.002], [9.105, 5.923, 11.187], [1.144, 5.884, 9.342], [8.756, 0.786, 12.094], [4.155, 5.034, 12.281], [1.038, 9.643, 9.592], [9.631, 5.638, 12.756], [4.566, 9.791, 5.549], [4.319, 6.324, 6.209], [10.285, 1.262, 11.882], [2.393, 5.702, 10.376], [7.794, 4.698, 22.641], [10.381, 2.945, 23.739], [5.131, 9.947, 23.732], [3.351, 4.677, 18.784], [10.383, 9.945, 23.737], [9.234, 1.198, 24.165], [6.385, 6.446, 22.156], [3.663, 6.447, 22.352], [2.547, 4.698, 22.643], [6.417, 6.544, 19.996], [4.793, 3.31, 19.009], [0.84, 2.92, 19.971], [10.38, 6.444, 23.739], [6.425, 4.701, 24.116], [10.371, 4.812, 19.76], [2.291, 8.178, 20.487], [1.175, 8.2, 24.105], [7.661, 1.151, 20.508], [7.445, 10.024, 18.425], [2.548, 8.198, 22.636], [2.283, 1.202, 20.517], [9.233, 4.698, 24.167], [10.1, 9.899, 18.08], [1.174, 4.693, 24.113], [4.07, 8.136, 16.87], [5.109, 1.18, 20.302], [3.677, 8.137, 18.924], [3.666, 1.188, 18.888], [4.628, 6.15, 14.687], [7.796, 8.193, 22.637], [2.271, 4.688, 20.507], [3.66, 2.95, 22.355], [10.038, 2.886, 18.285], [3.452, 4.654, 16.81], [7.354, 6.824, 18.257], [1.136, 2.94, 22.157], [6.448, 2.8, 20.043], [8.915, 6.444, 22.345], [7.667, 8.244, 20.433], [6.382, 2.956, 22.156], [7.798, 1.198, 22.637], [3.66, 9.948, 22.344], [0.935, 9.971, 19.962], [6.424, 1.199, 24.104], [8.904, 1.209, 18.388], [6.273, 9.967, 20.114], [9.234, 8.191, 24.165], [2.238, 6.549, 18.43], [8.91, 2.95, 22.351], [3.984, 8.202, 24.162], [0.526, 4.537, 16.265], [5.131, 2.949, 23.742], [10.24, 8.281, 20.106], [2.545, 1.198, 22.638], [9.053, 1.251, 16.248], [3.984, 1.196, 24.163], [2.44, 1.625, 12.241], [1.133, 9.949, 22.152], [6.425, 8.198, 24.108], [8.742, 8.269, 18.554], [9.733, 4.831, 17.643], [3.984, 4.701, 24.172], [5.132, 6.448, 23.741], [0.84, 6.579, 19.959], [6.383, 9.944, 22.149], [5.146, 8.205, 20.335], [10.275, 1.142, 20.021], [7.218, 4.685, 20.436], [1.14, 6.443, 22.158], [2.256, 2.8, 18.518], [1.174, 1.193, 24.111], [8.907, 9.945, 22.355], [2.579, 6.488, 15.932], [8.139, 8.711, 16.278], [4.839, 9.888, 18.652], [9.152, 3.114, 14.765], [4.705, 6.133, 19.066], [2.276, 2.565, 15.788], [10.062, 9.692, 15.679], [7.3, 2.437, 18.277], [10.717, 7.127, 14.856], [8.249, 4.605, 16.302], [5.798, 3.513, 16.524], [5.776, 2.615, 11.955], [5.721, 9.816, 16.641], [1.789, 5.918, 13.057], [2.383, 9.977, 18.566], [4.402, 1.257, 16.924], [7.4, 6.631, 15.034], [10.106, 6.793, 18.063]]}, "run_times": ["melt and quench of 2 cells with the learned potential PET-MAD, 64 runs (162 atoms): 1,986 to 5,332 s each on 4 vCPUs (AMD EPYC, Intel Xeon).", "r²SCAN relaxation, 128 runs (162 atoms): 138 to 1,000 s each on 16 vCPUs (AMD EPYC, Intel Xeon).", "HSE06 single point, 4 runs (162 atoms): 457 to 751 s each on 16 vCPUs (AMD EPYC)."]}